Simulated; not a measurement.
{"formula": "AgVO3·H2O", "space_group": "Pnma", "property": "point defect", "of": {"defect": "interstitial Ag"}, "method": {"name": "HSE06 supercell at one k-point, with the atoms held where r²SCAN+rVV10 left them after a search in PBEsol, and corrected for its size", "program": "VASP 6.6.1, with our DFT code for the band gap and the permittivities, and pydefect 0.10.1 for the correction"}, "notes": ["Charges from +3 to −1 were calculated, in a supercell of 128 atoms whose images lie 9.9 Å apart. There, at one mean-value k-point, away from Γ, VASP relaxed twelve defect structures with PBEsol, and then, with r²SCAN+rVV10, the best at each charge that the defect held. A relaxation stops, often at its first step in the second functional, once it is predicted to gain under 4 meV more in the first or 8 meV in the second, and that gain is counted. One that runs out of steps may have up to 50 meV left. The size correction (after Kumagai and Oba) uses a static permittivity taken as 6.3 to 14.6 by axis. In our DFT code's perturbation theory with r²SCAN a polar vibration is too near zero in frequency to fix the permittivity, and that vibration is taken as real and very soft.", "Only its likeliest places were calculated, so a lower one may have been missed.", "The remaining notes are on the crystal's structure and ground state.", "r²SCAN+rVV10 puts Cu's and Ag's filled d levels too high, so such a compound's gap is typically 0.8 to 1.5 eV too narrow, and can close."], "caution": "Some of these results are doubtful; see the notes after them.", "values": {"stable_charges": null, "transition_levels": null}, "structure": {"cell": {"a": 6.565, "b": 3.69, "c": 15.382}, "sites": [["Ag", "4c", 0.0861, 0.25, 0.0941], ["V", "4c", 0.3804, 0.25, 0.9387], ["O", "4c", 0.0842, 0.25, 0.4685], ["O", "4c", 0.1243, 0.25, 0.9453], ["O", "4c", 0.1995, 0.25, 0.2282], ["O", "4c", 0.4513, 0.25, 0.8372], ["H", "8d", 0.1427, 0.0449, 0.2608]], "relaxed_in": "r²SCAN+rVV10", "starting_structure": "a measured one from the Crystallography Open Database"}, "ground_state": {"method": "r²SCAN+rVV10", "program": "our DFT code", "energy_above_hull_meV_per_atom": 57, "magnetic_order": "none"}, "notes_on_the_results": {"notes": ["VASP then ran HSE06 on three of the defect's structures and on the perfect cell, with the atoms held. Those are the states that were stable in r²SCAN or might become so, with any other spin that lay lowest in PBEsol but that neither of the two could hold, and the hybrid hasn't tested any other charge. The valence-band top is the perfect cell's highest level, moved by r²SCAN's step from its k-point to the true top, and the gap of 3.3 eV is HSE06's by our DFT code.", "Its levels in HSE06 aren't settled, since not every run finished soundly.", "Counting from the valence-band top, the study from r²SCAN+rVV10's energies, in the same gap, has (+1/0) at 2.36 eV. Not all of that study's levels are settled.", "These further numbers aren't settled. By HSE06's own states, at +1 and 0, (+1/0) lies 1.11 eV below the conduction-band bottom.", "The remaining notes are on the crystal's structure and ground state.", "The crystal's relaxation moved far from the starting structure.", "Its volume ends 9% smaller and its cell's a ends 8% shorter than in the measured structure from which it began. The calculation leaves out thermal and zero-point expansion."], "on_the_method": {"known_error": "This sort of defect wasn't checked systematically, but donors' levels deeper than 0.1 eV were 0.3 eV from measured ones on average, and anion vacancies' 0.5 eV."}}, "run_times": {"this_property": ["Our DFT code, r²SCAN single point (32 atoms, 24 k-points): 12 s on 4 vCPUs (AMD EPYC).", "Our DFT code, r²SCAN single point (32 atoms, 108 k-points): 17 s on 16 vCPUs (AMD EPYC).", "Our DFT code, r²SCAN single point with band energies, 3 runs (32 atoms, 24 k-points): from 10 s (bands at 25 k-points) to 14 s (bands at 36 k-points) on 16 vCPUs (AMD EPYC), summing to 38 s.", "Our DFT code, HSE06 single point with band energies (32 atoms, 24 k-points, bands at 3 k-points): 2.7 min on 16 vCPUs (AMD EPYC).", "Our DFT code, r²SCAN single point with band energies (32 atoms, 64 k-points, bands at 4 k-points): 9 s on 16 vCPUs (AMD EPYC).", "Our DFT code, r²SCAN DFPT Γ-point phonons, permittivity and Born charges with their ground state (32 atoms, 40 k-points, further k-points of its own for the field's response): 76 s on 16 vCPUs (AMD EPYC).", "pydefect, finite-size charge corrections, 12 runs: 2 to 4 s each on 4 vCPUs (AMD EPYC), summing to 32 s.", "Its runs, timed or not, include those on the perfect crystal, and the semilocal search for the defect's structures."]}}